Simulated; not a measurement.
{"subject": "Segregation of W to the coincidence interface of Cu(111) with two sheets of graphene", "series": ["Guests at the coincidence interface of Cu(111) with two sheets of graphene, in which the guest changes", "W at the interfaces of Cu (fcc), in which the other material or the faces that meet changes"], "method": "Plane-wave PAW r²SCAN+rVV10, at a cutoff of 450 eV, with no spin–orbit coupling, zero-point energy or entropy. The periodic cell has 136 sites and one guest for every 0.66 nm² of the interface, 8.7 Å from its images. Its size is fixed, and its second interface, whose atoms are held, is 15.5 Å away across the Cu. The learned potential PET-MAD proposed forms at the interface from 23 starts. r²SCAN+rVV10 relaxed 6 of those forms, mostly the likeliest to be lowest. The perfect crystal, in a cell of 108 sites, was searched likewise. The starts had the guest both on sites and in holes, and an atom that it replaces goes to the perfect crystal. A guest beside a vacancy wasn't tried, and a large one may lie lower there. Nor was it tried on the sites of the C or inside that, where it may lie lower. Relaxations ran to 0.015 eV/Å, looser than the program's default, on 6 k-points with a Gaussian smearing of 0.25 eV. Each energy is a single point on 36 k-points, at a smearing of 0.15 eV, with a search for lower electronic states, extrapolated to no smearing. In those the program solves a few k-points and interpolates to the rest, which isn't its default, and the search's trials take a coarser mesh. The other cells' meshes are about as dense. The other methods are such single points on r²SCAN+rVV10's lowest structures, scaled to their own volume of Cu: rev-vdW-DF2 (390 eV, lengths × 1.0138) and RPBE+D4 (390 eV, lengths × 0.998). Neighbours are an element's atoms up to 1.25 times as far as its nearest. A segregation energy is a form's energy less that of the guest's lowest form in the perfect crystal, so a negative one means that the interface binds it. Whether the guest would dissolve or precipitate isn't tested.", "known_errors": "In our tests on 6 cases at interfaces, twice the area moved the lowest segregation energy by 0.04 eV on average (8% of the mean size, and at most 0.11 eV), and the change in the work of separation by 0.07 eV on average (8% of the mean size, and at most 0.18 eV). Harder searches on other potentials found a form over 0.05 eV lower, in the bulk or at the interface, in none of 20 random cases, and on the faces in 4 of 20. None of those tests had a compound wire or SiO2. ", "lab_check": "Too few measurements could be compared to pass or fail our segregation energies at interfaces. Against the only one, a loosely measured enthalpy at Al's interface with Al₂O₃, r²SCAN bound the guest too weakly, by 57% of the measured size.", "clean_interface": {"method": "r²SCAN+rVV10", "surface_cells_of_wire_and_partner": [12, 13], "angle_between_their_shortest_lattice_vectors_deg": 16.1, "wire_strain_percent": 0, "partner_principal_strains_percent": [-1.5, -1.5], "wire_thickness_A": 15.5, "partner_thickness_A": 6.6, "wire_atoms_in_a_full_layer": 12, "wire_atoms_added_at_the_interface": 0, "wires_outer_layers": [{"atoms": 12, "spacing_from_the_partners_first_layer_A": 3.26}], "pairs_across_the_interface": {"Cu-C": {"shortest_A": 3.28}}, "work_of_separation_J_m2": 0.49, "work_of_parting_one_layer_within_the_wire_J_m2": 3.25, "found_by": "learned potentials' searches over translations and the number of the wire's atoms, with the lowest forms relaxed in r²SCAN+rVV10. The orientation and termination were chosen, and the interface was kept sharp."}, "in_the_perfect_crystal": [{"form": "in place of Cu", "r²SCAN+rVV10": {"site_without_the_guest": {"neighbours": "12 Cu at a mean 2.52 Å", "Voronoi_volume_A3": 11.3}, "guest_to_neighbours_A": {"Cu": [2.56, 2.56, 2.56, 2.56, 2.56, 2.56, 2.56, 2.56, 2.56, 2.56, 2.56, 2.56]}, "guest_Voronoi_volume_A3": 11.9, "largest_move_of_the_host_A": 0.04, "guest_Bader_charge_e": 0.58, "guest_Hirshfeld_moment_muB": 0.0}, "rev-vdW-DF2": {"guest_Hirshfeld_moment_muB": 0.0}, "RPBE+D4": {"guest_Hirshfeld_moment_muB": 0.0}}], "at_the_interface": [{"form": "in place of Cu, 3.7 Å from the plane", "such_places_per_nm2": 4.56, "r²SCAN+rVV10": {"site_without_the_guest": {"neighbours": "12 Cu at a mean 2.51 Å", "Voronoi_volume_A3": 11.2}, "guest_to_neighbours_A": {"Cu": [2.52, 2.52, 2.52, 2.55, 2.55, 2.56, 2.56, 2.56, 2.56, 2.61, 2.62, 2.62]}, "guest_Voronoi_volume_A3": 11.9, "largest_move_of_the_host_A": 0.13, "guest_Bader_charge_e": 0.62, "guest_Hirshfeld_moment_muB": 0.0, "segregation_energy_eV": 0.02}, "rev-vdW-DF2": {"guest_Hirshfeld_moment_muB": 0.0}, "RPBE+D4": {"guest_Hirshfeld_moment_muB": 0.0}}, {"form": "in place of Cu, 3.7 Å from the plane (the tightest site)", "such_places_per_nm2": 4.56, "r²SCAN+rVV10": {"site_without_the_guest": {"neighbours": "12 Cu at a mean 2.51 Å", "Voronoi_volume_A3": 11.2}, "guest_to_neighbours_A": {"Cu": [2.52, 2.52, 2.52, 2.55, 2.55, 2.56, 2.56, 2.56, 2.56, 2.61, 2.61, 2.62]}, "guest_Voronoi_volume_A3": 11.9, "largest_move_of_the_host_A": 0.12, "guest_Bader_charge_e": 0.62, "guest_Hirshfeld_moment_muB": 0.0, "segregation_energy_eV": 0.03}}, {"form": "in place of Cu, 3.7 Å from the plane", "such_places_per_nm2": 4.56, "r²SCAN+rVV10": {"site_without_the_guest": {"neighbours": "12 Cu at a mean 2.51 Å", "Voronoi_volume_A3": 11.2}, "guest_to_neighbours_A": {"Cu": [2.52, 2.52, 2.52, 2.55, 2.55, 2.56, 2.56, 2.56, 2.56, 2.61, 2.61, 2.61]}, "guest_Voronoi_volume_A3": 11.9, "largest_move_of_the_host_A": 0.12, "guest_Bader_charge_e": 0.62, "guest_Hirshfeld_moment_muB": 0.0, "segregation_energy_eV": 0.03}}, {"form": "in place of Cu, 3.7 Å from the plane", "such_places_per_nm2": 4.56, "r²SCAN+rVV10": {"site_without_the_guest": {"neighbours": "12 Cu at a mean 2.51 Å", "Voronoi_volume_A3": 11.2}, "guest_to_neighbours_A": {"Cu": [2.52, 2.52, 2.52, 2.56, 2.56, 2.56, 2.56, 2.56, 2.56, 2.61, 2.61, 2.61]}, "guest_Voronoi_volume_A3": 11.9, "largest_move_of_the_host_A": 0.12, "guest_Bader_charge_e": 0.62, "guest_Hirshfeld_moment_muB": 0.0, "segregation_energy_eV": 0.04}}, {"form": "in place of Cu, 1.6 Å from the plane (the roomiest site)", "such_places_per_nm2": 4.56, "r²SCAN+rVV10": {"site_without_the_guest": {"neighbours": "9 Cu at a mean 2.51 Å and 8 C at a mean 3.72 Å", "Voronoi_volume_A3": 14.2}, "guest_to_neighbours_A": {"Cu": [2.55, 2.55, 2.55, 2.55, 2.55, 2.55, 2.56, 2.57, 2.57], "C": [3.17, 3.35, 3.51, 3.63, 3.81, 3.92, 3.94]}, "guest_Voronoi_volume_A3": 14.6, "largest_move_of_the_host_A": 0.05, "guest_Bader_charge_e": 0.52, "guest_Hirshfeld_moment_muB": 0.85, "segregation_energy_eV": 0.55}}, {"form": "in place of Cu, 1.6 Å from the plane", "such_places_per_nm2": 4.56, "r²SCAN+rVV10": {"site_without_the_guest": {"neighbours": "9 Cu at a mean 2.51 Å and 8 C at a mean 3.72 Å", "Voronoi_volume_A3": 14.2}, "guest_to_neighbours_A": {"Cu": [2.55, 2.55, 2.55, 2.55, 2.55, 2.55, 2.56, 2.56, 2.56], "C": [3.22, 3.37, 3.53, 3.7, 3.79, 3.92, 3.94]}, "guest_Voronoi_volume_A3": 14.6, "largest_move_of_the_host_A": 0.08, "guest_Bader_charge_e": 0.51, "guest_Hirshfeld_moment_muB": 0.84, "segregation_energy_eV": 0.56}}], "lowest_form": {"segregation_energy_eV": {"r²SCAN+rVV10": 0.02, "rev-vdW-DF2": 0.02, "RPBE+D4": -0.01}, "agreement": "In r²SCAN+rVV10, rev-vdW-DF2 and RPBE+D4 the value is within 0.05 eV of zero."}, "cohesion": {"method": "The cell is parted between its two materials by 13 Å of vacuum, with a dipole correction, and relaxed. The change in the work of separation is the guest's energy on the faces less that in its lowest form at the interface (Rice and Wang's measure), so a positive one strengthens it and a negative one embrittles it. This is ideal brittle parting, with no plasticity, and it matters only as far as the guest gathers there. r²SCAN+rVV10 relaxed 3 of the potential's forms on the faces. The two materials stay joined at the cell's second interface.", "lab_check": "This sort missed its lab check, of the sign of a guest's effect on adhesion. With the guest in the lowest form that counted on either face, r²SCAN (in some cases r²SCAN+rVV10) had the right sign in 12 of 13 cases where it lowers a measured adhesion, and in 6 of 11 where it raises one (3 of 11 before we found values on oxides' faces unsound, and stopped counting them). With the guest kept on the wire's face those were 9 of 13 and 9 of 11. Most of the measurements are loose, and a bare face can be far more reactive than a real one.", "with_the_guest_on_the_face_of_the_wire": {"form": "in place of Cu, 1.9 Å beneath the outermost plane of the face of Cu", "r²SCAN+rVV10": {"site_without_the_guest": {"neighbours": "12 Cu at a mean 2.51 Å", "Voronoi_volume_A3": 11.2}, "guest_to_neighbours_A": {"Cu": [2.52, 2.52, 2.52, 2.56, 2.56, 2.56, 2.56, 2.56, 2.56, 2.62, 2.62, 2.62]}, "guest_Voronoi_volume_A3": 11.9, "largest_move_of_the_host_A": 0.14, "guest_Bader_charge_e": 0.62, "guest_Hirshfeld_moment_muB": 0.0, "change_in_work_function_eV": -0.01, "segregation_energy_eV": 0.02}, "rev-vdW-DF2": {"guest_Hirshfeld_moment_muB": 0.0}, "RPBE+D4": {"guest_Hirshfeld_moment_muB": 0.0}, "change_in_work_of_separation_eV_per_guest": {"r²SCAN+rVV10": 0.0, "rev-vdW-DF2": 0.0, "RPBE+D4": 0.05}, "at_this_coverage": {"r²SCAN+rVV10": {"J_m2": 0.0, "percent_of_the_clean_work": 0.0}}, "agreement": "In r²SCAN+rVV10, rev-vdW-DF2 and RPBE+D4 the value is within 0.05 eV of zero."}, "with_the_guest_on_the_face_of_the_other_material": {"form": "added, 2.4 Å beyond the outermost plane of the face of C", "r²SCAN+rVV10": {"guest_to_neighbours_A": {"C": [2.42, 2.43, 3.0, 3.01, 3.01, 3.02]}, "largest_move_of_the_host_A": 0.14, "guest_Bader_charge_e": 0.36, "guest_Hirshfeld_moment_muB": 5.06, "change_in_work_function_eV": 0.07, "segregation_energy_eV": 5.62}, "rev-vdW-DF2": {"guest_Hirshfeld_moment_muB": 4.98}, "RPBE+D4": {"guest_Hirshfeld_moment_muB": 4.98}, "change_in_work_of_separation_eV_per_guest": {"r²SCAN+rVV10": 5.6, "rev-vdW-DF2": 6.03, "RPBE+D4": 5.74}, "at_this_coverage": {"r²SCAN+rVV10": {"J_m2": 1.36, "percent_of_the_clean_work": 278.0}}, "agreement": "The methods agree on the sign. In r²SCAN+rVV10, rev-vdW-DF2 and RPBE+D4 it raises the work of this parting, which isn't the easiest. They span 0.43 eV, or 7% of the largest."}}, "structure": {"about": "The lowest form at the interface, relaxed in r²SCAN+rVV10, in Å, from the guest outwards. The interface is normal to z.", "cell": [[7.552, 4.36, 0.0], [-7.552, 4.36, 0.0], [0.0, 0.0, 22.1]], "atoms": "W 0.00 0.00 0.00; Cu 1.29 -0.74 2.03; Cu -1.30 -0.74 2.03; Cu 0.00 1.49 2.03; Cu -1.27 2.21 -0.11; Cu 1.28 -2.21 -0.11; Cu -1.28 -2.21 -0.12; Cu 2.55 0.00 -0.11; Cu -2.55 0.00 -0.11; Cu 1.27 2.21 -0.11; Cu -1.26 0.73 -2.17; Cu 0.00 -1.46 -2.17; Cu 1.27 0.73 -2.17; Cu 0.00 -2.90 1.91; Cu -2.51 1.45 1.92; Cu 2.52 1.45 1.92; Cu 0.00 2.90 -2.17; Cu 2.52 -1.45 -2.17; Cu -2.52 -1.46 -2.17; Cu 3.80 -0.74 1.92; Cu -3.80 -0.74 1.92; Cu 0.00 -4.36 -0.12; Cu -3.77 2.18 -0.12; Cu 3.77 2.18 -0.12; Cu 3.78 0.73 -2.17; Cu -3.78 0.73 -2.17; Cu 0.00 1.45 -4.22; Cu 1.26 -0.73 -4.22; Cu -1.26 -0.73 -4.22; Cu -5.03 0.00 -0.13; Cu 5.04 0.00 -0.14; Cu -2.52 1.45 -4.23; Cu 2.52 1.45 -4.23; Cu 0.00 -2.91 -4.23; C -0.14 0.38 5.17; C 0.83 -0.63 5.17; C -1.50 0.04 5.18; C 0.24 1.72 5.17; Cu 5.01 1.44 1.91; Cu -5.01 1.45 1.92; C 0.44 -1.97 5.19; C 2.18 -0.29 5.18; C -1.88 -1.30 5.18; Cu -5.03 -1.45 -2.17; Cu 5.03 -1.45 -2.17; Cu 1.26 3.63 -4.22; Cu -1.26 3.63 -4.22; Cu -3.77 -0.73 -4.22; Cu 3.77 -0.73 -4.22; Cu -2.51 -2.91 -4.22; Cu 2.52 -2.91 -4.22; C -0.92 -2.31 5.19; C 1.60 2.06 5.18; C -2.47 1.05 5.18; C 2.57 1.05 5.18; C -0.72 2.73 5.18; C -2.08 2.39 5.19; C 1.41 -2.98 5.19; C 3.15 -1.30 5.19; Cu 0.00 0.00 -6.28; C -3.24 -1.63 5.19; C 2.76 -2.64 5.19; C -3.82 0.71 5.19; C -0.34 4.07 5.20; Cu -6.30 -0.69 1.92; Cu 6.30 -0.70 1.91; C 3.92 1.39 5.19; Cu 6.30 0.72 -2.18; Cu -6.30 0.72 -2.18; C -4.21 -0.63 5.19; Cu 1.26 2.18 -6.27; Cu -1.26 2.18 -6.28; Cu -2.52 -0.01 -6.27; Cu 2.52 0.00 -6.27; Cu -1.26 -2.18 -6.28; Cu 1.26 -2.18 -6.28; C 4.50 -0.96 5.19; C 4.89 0.38 5.20; Cu 0.00 4.35 -6.28; Cu -3.78 2.18 -6.28; Cu 3.78 2.18 -6.28; C -5.56 -0.96 5.19; Cu -5.03 0.00 -6.28; Cu 5.04 0.00 -6.28; C 6.25 0.71 5.20; C -6.53 0.04 5.19; Cu 1.26 0.72 -8.32; Cu -1.26 0.72 -8.32; Cu 0.00 -1.46 -8.32; C -0.10 0.38 8.47; C -0.49 -0.96 8.48; C 1.26 0.72 8.47; C -1.07 1.39 8.48; C 0.48 -1.97 8.48; C 2.23 -0.29 8.47; C -1.84 -1.29 8.48; Cu 0.00 2.90 -8.32; Cu 2.51 -1.46 -8.32; Cu -2.52 -1.46 -8.33; C 1.84 -1.63 8.48; C 1.64 2.06 8.47; C -2.42 1.05 8.48; C -0.68 2.73 8.48; C -2.81 -0.29 8.49; C 0.68 3.07 8.48; C 0.10 -3.31 8.49; C -2.23 -2.64 8.49; Cu 2.51 2.90 -8.32; Cu -2.52 2.90 -8.32; Cu 3.77 0.72 -8.32; Cu -3.78 0.72 -8.32; C 3.58 0.05 8.48; C 3.00 2.39 8.48; C 2.81 -2.64 8.48; C -3.39 2.06 8.49; C 3.97 1.39 8.48; C -4.16 -0.62 8.48; C 4.55 -0.96 8.48; C -5.13 0.38 8.49; C 5.90 -0.62 8.49; Cu 0.00 1.44 -10.35; Cu 1.26 -0.74 -10.35; Cu -1.26 -0.74 -10.35; Cu 6.29 0.72 -8.32; Cu -6.29 0.72 -8.32; C 6.29 0.72 8.49; C -6.49 0.05 8.48; Cu 2.51 1.45 -10.35; Cu -2.52 1.44 -10.36; Cu 0.00 -2.92 -10.36; Cu 1.25 3.63 -10.35; Cu -1.26 3.62 -10.36; Cu 3.78 -0.73 -10.35; Cu -3.78 -0.74 -10.36; Cu -5.03 1.45 -10.36; Cu 5.03 1.45 -10.36"}, "run_times": ["r²SCAN+rVV10 stresses of the perfect crystal, for its lattice, in the DFT code (1 atoms): 5 s on 16 vCPUs (AMD EPYC).", "relaxations with the learned potential PET-MAD, which propose the guest's sites, 3 runs (108 to 136 atoms): 127 to 217 s each on 16 vCPUs (AMD EPYC).", "r²SCAN+rVV10 relaxation, 14 runs (108 to 136 atoms): 95 to 1,712 s each on 8 vCPUs (AMD EPYC, AMD EPYC 9755, Intel Xeon 6975P-C).", "r²SCAN+rVV10 single point, with a search for lower electronic states, in the DFT code, 3 runs (108 to 136 atoms): 357 to 854 s each on 16 vCPUs (AMD EPYC, Intel Xeon).", "r²SCAN+rVV10 single point, with a search for lower electronic states, in the DFT code, 9 runs (108 to 137 atoms): 31 to 49 s each on one H100.", "rev-vdW-DF2 stresses of the perfect crystal, for its lattice, in the DFT code (1 atoms): 6 s on 16 vCPUs (AMD EPYC).", "rev-vdW-DF2 single point, with a search for lower electronic states, in the DFT code, 2 runs (108 atoms): 392 to 778 s each on 8 vCPUs (AMD EPYC, Intel Xeon 6975P-C).", "RPBE+D4 stresses of the perfect crystal, for its lattice, in the DFT code (1 atoms): 6 s on 16 vCPUs (AMD EPYC).", "RPBE+D4 single point, with a search for lower electronic states, in the DFT code, 2 runs (108 atoms): 452 to 720 s each on 8 vCPUs (AMD EPYC, AMD EPYC 9755).", "rev-vdW-DF2 single point, with a search for lower electronic states, in the DFT code, 3 runs (136 to 137 atoms): 28 to 33 s each on one H100.", "rev-vdW-DF2 single point, with a search for lower electronic states, in the DFT code (136 atoms): 227 s on 16 vCPUs (AMD EPYC).", "RPBE+D4 single point, with a search for lower electronic states, in the DFT code, 3 runs (136 to 137 atoms): 21 to 28 s each on one H100.", "RPBE+D4 single point, with a search for lower electronic states, in the DFT code (136 atoms): 257 s on 16 vCPUs (AMD EPYC).", "r²SCAN+rVV10 relaxation, 3 runs (136 to 137 atoms): 435 to 949 s each on 16 vCPUs (AMD EPYC, Intel Xeon 6975P-C).", "rev-vdW-DF2 single point, with a search for lower electronic states, in the DFT code (136 atoms): 24 s on one H200.", "RPBE+D4 single point, with a search for lower electronic states, in the DFT code (136 atoms): 29 s on one H200."]}